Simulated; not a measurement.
{"formula": "UOICl", "space_group": "R3m", "property": "band gap", "method": {"name": "HSE06, without phonons or spin–orbit coupling", "program": "dft", "known_error": "We have no test on such magnets, and in our tests on four magnetic dioxides of actinides HSE06 missed the measured gap by 0.3 eV on average."}, "notes": ["HSE06 with spin–orbit coupling isn't set up here for magnets.", "Spin–orbit coupling, which is left out, splits a partly filled f shell, and may change this gap markedly.", "The remaining notes are on the crystal's structure and ground state.", "A partly filled 5f shell has several states in r²SCAN, and a calculation can end in one that is up to 0.1 eV per atom above the lowest, with another gap and another ranking of the magnetic orders.", "The ground state's moments on uranium are the spins alone, without the orbital moments that spin–orbit coupling brings. The real moments on uranium, and their order, may be quite different, or they may vanish.", "r²SCAN puts the filled 5f levels of uranium too high and the empty ones too low, so the real gap may be much wider than r²SCAN's, as it was by 1.5 to 2 eV in our tests of three dioxides.", "The ground state's two gaps alone don't show whether spin–orbit coupling has inverted the bands.", "r²SCAN+rVV10 can choose the wrong magnetic order, or give one to a crystal that really has none."], "caution": "The crystal's structure or ground state is in some doubt; see the notes after the results.", "values": {"band_gap_eV": 1.95, "gap_type": null, "least_direct_gap_eV": null, "band_gap_with_spin_orbit_eV": null}, "structure": {"cell": {"a": 3.928, "c": 22.156}, "sites": [["U", "3a", 0, 0, 0], ["O", "3a", 0, 0, 0.3338], ["I", "3a", 0, 0, 0.772], ["Cl", "3a", 0, 0, 0.5832]], "relaxed_in": "r²SCAN+rVV10", "starting_structure": "a calculated one from the Alexandria database"}, "ground_state": {"method": "r²SCAN+rVV10", "program": "dft", "energy_above_hull_meV_per_atom": 35, "band_gap_eV": 0.48, "band_gap_with_spin_orbit_eV": 0.22, "magnetic_order": "ferromagnetic", "kind_of_order_is_decided_in_this_method": false}, "notes_on_the_results": {"notes": ["Whether the gap is direct is left open, since the calculated cell, of 8 atoms, is nearly 2 copies of a smaller one, whose bands it folds together.", "The remaining notes are on the crystal's structure and ground state.", "The magnetic order is undecided, since an order that lay near or below parallel spins in rougher runs has no final run on this structure.", "A distortion to a lower symmetry strains the crystal by up to 1.2% and shifts atoms by up to 0.08 Å, which is averaged out in the structure that is given."]}, "run_times": {"this_property": ["HSE06 single point with band energies, 2 runs (8 atoms, 48 k-points, bands at 7 k-points, spin-polarised): 6.2 to 8.5 min each on 16 vCPUs (Intel Xeon).", "PBEsol+U single point, 2 runs (8 atoms, 12 k-points, spin-polarised): 16 to 92 s each on 4 vCPUs (Intel Xeon).", "PBEsol+U search for the lowest filling of the orbitals (8 atoms, 12 k-points, spin-polarised, light settings): 2.5 min on 4 vCPUs (Intel Xeon).", "Together these used 4.2 vCPU-hours."]}}